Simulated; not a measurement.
{"property": "capture of carriers at a defect's level", "host": "rutile SnO₂", "formula": "SnO2", "space_group": "P4_2/mnm", "defect": "Mg on a site of Sn", "symbol": "Mg_Sn", "level": "(-1/-2)", "series": ["Capture at the levels of Mg_Sn in rutile SnO₂", "Capture at the (-1/-2) level of Mg_Sn in rutile SnO₂, alone and with a neighbouring defect", "Capture at the (-1/-2) level of defects on a site of Sn in rutile SnO₂", "Capture at the (-1/-2) level of Mg on a cation's site, in several hosts"], "method": "Every value is calculated by DFT, and not measured, in our plane-wave PAW DFT code. Each is under its method's name: the screened hybrid HSE06; DD-r²SCAN, which is r²SCAN with a share of 1/ε∞ = 0.243 of unscreened exact exchange; the middle-range hybrid HISS; or plain r²SCAN, whose gap is too narrow. The cell has 120 sites, on r²SCAN's lattice, with one mean-value k-point and smooth cutoffs centred on 510 eV (HSE06 and HISS) and 540 eV (DD-r²SCAN and r²SCAN). Each charge's start came from a search of many sites, shapes and spins in r²SCAN and HSE06, on an earlier build. HSE06 relaxed those starts. To find two states that a downhill path joins, one charge's structure is then given the other charge and relaxed. Each method relaxed both states at those spins, and followed each along the line through the minima, with closed shells kept unpolarised. Lower electronic states were searched for at both minima's structures, and not at the other points. The points take a looser SCF tolerance than the default, which moved a test's energy by under 0.2 meV. Where the carrier leaves its orbital on the defect, the difference of the two curves is extended as a straight line. Levels have Kumagai and Oba's correction (Phys. Rev. B 89, 195205), and count from that method's own band edges. The ions beyond the cell are added, as a second vibration that a point charge displaces, to the relaxation energies, Huang–Rhys factors, light, barriers and cross-sections. Cross-sections follow Alkauskas, Yan and Van de Walle (Phys. Rev. B 90, 075202), on each method's anharmonic curves. All take HSE06's electron–phonon coupling with the bands within 26 meV of the edge, uncorrected for the cell's charge, and a point charge's Sommerfeld factor at HSE06's harmonic mean mass. That analysis is by our own code. There is no spin–orbit coupling, dispersion term, vibrational entropy or narrowing of the gap by vibrations.", "lab_check": {"result": "This kind missed most of the marks that were set before it was compared with measurements. Only its levels passed. The figures are HSE06's, mostly for Si, Ge and GaN, and no gate oxide or silicon nitride was checked.", "levels": "Passed in HSE06 and DD-r²SCAN, and missed in the other two. 55 of 57 were found, and missed by 0.13 eV on average (10% of the gap), and by up to 0.67. DD-r²SCAN's missed by 0.13, HISS's by 0.18 and r²SCAN's by 0.28. Differences within a host missed by 0.14 eV, which is 90% of their mean size, though those over 0.2 eV had the right sign in 93% of pairs. The only three in oxides (Ga₂O₃ and ZnO) were all about 0.4 eV too shallow (34 to 71% of their depth). HSE06's gaps of GaN and AlN are 8% too narrow, and the other hybrids' 5 to 16% too wide. Oxides' gaps may be further off.", "relaxation_energies": "Missed. 20 were too large by 0.17 eV on average (53% of the measured mean), as an offset and not a factor, and the other hybrids' were larger still. In GaN about 0.07 eV of that comes from how the measured ones are defined. Changes within a host were good to 28%, and those over 0.1 eV had the right sign in 96% of pairs. Ten phonon energies were 37% too low, largely as they leave out the ions beyond the cell.", "light": "Missed. All 16 energies were too low, by 0.45 eV on average (17%; DD-r²SCAN's missed by 12% and HISS's by 11%) and by up to 1.3 in ZnO, though changes over 0.2 eV within a host all had the right sign. Ten widths in GaN were within 11% on average, but their order was unreliable.", "cross_sections": "Missed badly. 30 of 44 got a value. The 16 that release under three times their relaxation energy were off by a median factor of 10, and by up to 10⁵. The other 14 were off by a median factor of about 6,000, and by up to 10¹⁰ or more, nearly all too low, as were all 7 at attractive centres.", "barriers": "Missed. The cross-sections' own had a value for only 11, which missed by 0.02 eV on average, or as much as their size. Of the 16 classical barriers on the curves, 8 were under 0.1 eV, and the rest were 0.12 to 2.3 eV. So a high barrier or a small cross-section here doesn't show that the real capture is slow."}, "known_error": "A random sample, of 69 levels of 25 defects, was repeated in HSE06 in a cell about twice as large, at one k-point. In gaps over 2 eV the levels moved by 0.3% of the gap on average, the relaxation energies by 1.5% of their mean and the barriers by 5% of theirs. In narrower gaps those were 1.3%, 7% and 27%, the last mostly in a few cases. Cross-sections typically moved under twofold, but at worst by over 10⁵ (in Ge). By the later, fuller set of those repeats, about one in nine distances between the minima, and one in seven Huang–Rhys factors, moved by 10% or more. Searching 26 crossings in all coordinates changed their barriers by about 20% of their mean, and lowered 5 by over 0.1 eV. In a small cell, VASP's HSE06 repeated 172 sums of the two relaxation energies to 0.3% of their mean in the wider gaps, and to 0.5% in the narrower. In one more it ended in another electronic state, and was 55% higher. A barrier that rests on an extended curve is rough. Searching 61 defects again, with three times the random moves, found a lower state at 7 of their 183 stable charges (4%).", "definitions": "Q is the mass-weighted distance along the straight line from the higher charge's minimum (x = 0) to the lower's (x = 1). A charge's relaxation energy is its energy at the other's structure above its own minimum. Its phonon energy is from the cell's curvature along Q about that minimum, and its Huang–Rhys factor counts the phonons in its relaxation. A barrier on the curves is the least classical energy at which the two states meet, with the carrier at its band's edge. Tunnelling or a crossing off the line can make a real activation energy far lower, and a repulsive centre's field adds to it. Marcus's is (released − λ)²/4λ, for the mean relaxation energy λ, where the two are within twofold. A capture is inverted if it releases more than the final charge's relaxation energy. Light's energies are vertical ones, between the level and that band's edge. They're given where they lie in the gap and both charges keep the carrier on the defect, and don't show that it glows. A width is at half height, for a Gaussian. It takes one vibration along the line for all those in the cell, and so is narrower than they would give wherever soft and stiff ones both take part. A cross-section is for direct capture by many phonons alone, into one final structure, and is the coefficient over √(3kT/m), with the density-of-states mass. It leaves out capture through excited or hydrogen-like states, other vibrations, Auger capture and light, so a real one can be far larger. The carrier is taken to be in its band, though many oxides trap holes by themselves. A host's atom between the sites, with an empty site beside it, has sometimes just swung aside by about 1 Å, with its bonds whole. A small v is a vacancy.", "notes_with_values_in_HSE06_unless_they_name_another_method": ["Some of these results are doubtful; see the notes after them."], "band_gap_eV": {"HSE06": 2.86, "DD-r²SCAN": 3.99, "HISS": 4.05, "r²SCAN": 1.78}, "level_above_valence_band_eV": {"HSE06": 1.2, "DD-r²SCAN": 1.88, "HISS": 1.89, "r²SCAN": 0.59}, "distance_between_the_minima_u½Å": {"HSE06": 3.01, "DD-r²SCAN": 3.1, "HISS": 3.19, "r²SCAN": 0.82}, "longest_move_of_an_atom_Å": {"HSE06": 0.17, "DD-r²SCAN": 0.17, "HISS": 0.18, "r²SCAN": 0.02}, "part_of_each_relaxation_energy_from_ions_beyond_the_cell_eV": 0.28, "states": [{"charge": -1, "net_spin_μB": 1, "structure_in_HSE06": "One Mg lies on a 6-fold site of Sn, with 6 O at 2.02 to 2.20 Å.", "relaxation_is_a_rough_one_from_an_extended_curve_in": "r²SCAN", "relaxation_energy_eV": {"HSE06": 0.78, "DD-r²SCAN": 1.1, "HISS": 1.37, "r²SCAN": 0.38}, "phonon_energy_meV": {"HSE06": 27, "DD-r²SCAN": 29, "HISS": 29, "r²SCAN": 33}, "Huang_Rhys_factor": {"HSE06": 22.0, "DD-r²SCAN": 32.0, "HISS": 41.0, "r²SCAN": 6.4}}, {"charge": -2, "net_spin_μB": 0, "structure_in_HSE06": "One Mg lies on a 6-fold site of Sn, with 6 O at 2.09 to 2.10 Å.", "relaxation_energy_eV": {"HSE06": 1.29, "DD-r²SCAN": 1.38, "HISS": 1.45, "r²SCAN": 0.41}, "phonon_energy_meV": {"HSE06": 33, "DD-r²SCAN": 33, "HISS": 33, "r²SCAN": 40}, "Huang_Rhys_factor": {"HSE06": 34.0, "DD-r²SCAN": 37.0, "HISS": 39.0, "r²SCAN": 6.8}}], "electron_capture": {"reaction": "Mg_Sn(-1) + e⁻ → Mg_Sn(-2)", "centre": "repulsive", "energy_released_eV": {"HSE06": 1.66, "DD-r²SCAN": 2.11, "HISS": 2.16, "r²SCAN": 1.19}, "barrier_on_the_curves_eV": {"HSE06": 0.03, "HISS": 0.09}, "Marcus's_barrier_eV": {"HSE06": 0.09, "DD-r²SCAN": 0.15, "HISS": 0.1, "r²SCAN": 0.41}, "emitted_light_eV": {"HSE06": 0.37, "DD-r²SCAN": 0.73, "HISS": 0.71, "r²SCAN": 0.78}, "its_width_at_0_K_eV": {"DD-r²SCAN": 0.55, "HISS": 0.56, "r²SCAN": 0.39}, "absorbed_light_that_frees_the_carrier_eV": {"HSE06": 2.44, "DD-r²SCAN": 3.21, "HISS": 3.53}, "doubts_on_the_cross_section": "The coupling along the line is very weak, as it is where symmetry forbids it, so other vibrations, or a band just past the edge, may carry the capture.", "direct_multiphonon_cross_section_at_300_K_cm²": {"HSE06": 1.9e-21, "DD-r²SCAN": 2.9e-22, "HISS": 3.7e-22, "r²SCAN": 1.5e-24}, "its_range_among_the_hybrids_in_decades": 0.8, "in_HSE06": {"coupling_eV_per_u½Å": 0.0001, "coupling_taken_at": "Mg_Sn(-2)", "Sommerfeld_factor_at_300_K": 0.04, "coefficient_at_300_K_cm³_per_s": 4.6e-14, "cross_section_cm²": {"150 K": 6.4e-22, "450 K": 2.9e-21}, "its_activation_energy_near_300_K_eV": 0.03}}, "hole_capture": {"reaction": "Mg_Sn(-2) + h⁺ → Mg_Sn(-1)", "centre": "attractive", "energy_released_eV": {"HSE06": 1.2, "DD-r²SCAN": 1.88, "HISS": 1.89, "r²SCAN": 0.59}, "barrier_rests_on_an_extended_curve_in": "DD-r²SCAN, HISS and r²SCAN", "barrier_on_the_curves_eV": {"HISS": 0.06, "r²SCAN": 0.03}, "Marcus's_barrier_eV": {"HSE06": 0.01, "DD-r²SCAN": 0.08, "HISS": 0.04, "r²SCAN": 0.02}, "emitted_light_eV": {"HSE06": 0.42, "DD-r²SCAN": 0.78, "HISS": 0.52}, "absorbed_light_that_frees_the_carrier_eV": {"HSE06": 2.49, "DD-r²SCAN": 3.26, "HISS": 3.34, "r²SCAN": 0.99}, "doubts_on_the_cross_section": "A value over 3.1e-14 cm² passes what s-wave scattering allows at 300 K, so it only shows that the capture is very fast.", "direct_multiphonon_cross_section_at_300_K_cm²": {"HSE06": 3.1e-13, "DD-r²SCAN": 3.6e-13, "HISS": 8.5e-13, "r²SCAN": 2.7e-13}, "its_range_among_the_hybrids_in_decades": 0.4, "in_HSE06": {"coupling_eV_per_u½Å": 0.075, "coupling_taken_at": "Mg_Sn(-1)", "Sommerfeld_factor_at_300_K": 34.0, "coefficient_at_300_K_cm³_per_s": 3e-06, "cross_section_cm²": {"150 K": 5.3e-13, "450 K": 2.6e-13}, "its_activation_energy_near_300_K_eV": -0.01}}, "agreement_between_methods": {"the_level_lies": {"in the gap's lower half": "HSE06, DD-r²SCAN, HISS and r²SCAN"}, "the_lower_barrier_on_the_curves_is": {"the electron's": "HSE06", "neither, within 0.05 eV or both too high": "DD-r²SCAN and HISS", "the hole's": "r²SCAN"}, "the_electron's_capture_is": {"inverted": "HSE06, DD-r²SCAN, HISS and r²SCAN"}, "the_hole's_capture_is": {"inverted": "HSE06, DD-r²SCAN, HISS and r²SCAN"}, "range_of_λ_among_the_hybrids_as_percent_of_its_mean": 31}, "atoms_in_HSE06": {"orbital_that_takes_the_carrier": "By Löwdin's projections at x = 0.5 and one k-point, which can make like atoms differ, it has 73% on O6 (mostly p), and 2% on the half of the atoms that is furthest from the defect.", "bonds_and_near_distances_that_change_most_Å_from_-1_to_-2": ["Sn1–O6 2.175 → 2.006", "Sn2–O6 2.145 → 1.986", "O6–Mg1 2.202 → 2.100", "Sn2–O8 2.005 → 2.092", "O1–Mg1 2.016 → 2.100", "Sn1–O7 2.031 → 2.104"], "columns": "atom | place at x = 0, in Å from the defect's middle | move to x = 1, in Å | moments at x = 0 and 1, in μB | Bader charges likewise", "nearest_atoms": ["Mg1 | 0.00 0.00 0.00 | -0.07 0.07 0.07 | 0.01 0.00 | 1.76 1.77", "O1 | 0.88 -0.88 -1.59 | -0.02 0.01 0.02 | 0.00 0.00 | -1.38 -1.37", "O2 | 1.38 1.55 0.09 | 0.04 -0.01 -0.02 | 0.02 0.00 | -1.34 -1.34", "O3 | -1.55 -1.38 0.09 | 0.00 -0.02 -0.02 | 0.02 0.00 | -1.34 -1.34", "O4 | 0.86 -0.86 1.70 | 0.00 0.00 0.00 | 0.01 0.00 | -1.35 -1.37", "O5 | -0.99 1.00 -1.56 | -0.01 0.01 -0.01 | 0.00 0.00 | -1.36 -1.37", "O6 | -1.01 1.01 1.68 | 0.01 0.00 0.03 | 0.85 0.00 | -0.78 -1.37", "Sn1 | 0.02 -0.02 3.29 | -0.09 0.09 -0.08 | 0.01 0.00 | 2.62 2.62", "Sn2 | -2.52 2.53 1.66 | 0.12 -0.12 0.01 | 0.01 0.00 | 2.62 2.62", "O7 | 0.88 -0.88 4.92 | -0.03 0.03 -0.05 | 0.00 0.00 | -1.32 -1.32", "O8 | -3.93 3.96 1.67 | 0.05 -0.06 0.00 | 0.00 0.00 | -1.32 -1.32"]}, "curves_in_HSE06": {"columns": "x | Q in u½Å | the cell's energy in eV above its own minimum, of Mg_Sn(-1) | of Mg_Sn(-2). Brackets mark a point that the curve leaves out, as one charge's electrons are changing their state there or before it, and a dash one that wasn't obtained.", "points": ["-1.83 | -5.49 | 2.595 | 6.392", "-1.33 | -3.99 | 1.393 | 4.648", "-0.86 | -2.59 | 0.595 | 3.138", "-0.42 | -1.26 | 0.142 | 1.920", "0.00 | 0.00 | 0.000 | 1.005", "0.25 | 0.75 | 0.051 | 0.583", "0.50 | 1.50 | 0.195 | 0.268", "0.75 | 2.26 | 0.383 | 0.069", "1.00 | 3.01 | 0.503 | 0.000", "1.36 | 4.09 | 0.724 | 0.156", "1.70 | 5.10 | (1.205) | 0.620", "2.03 | 6.10 | (2.010) | 1.422", "2.36 | 7.09 | (3.208) | 2.627"]}, "host_crystal": {"primitive_cell_Å": ["0.0000 0.0000 3.2007", "4.7596 0.0000 0.0000", "0.0000 4.7596 0.0000"], "supercell_matrix": [[-2, 2, -1], [2, -1, -2], [-2, -2, 1]], "nearest_image_Å": 12.4, "means_over_directions_in_r²SCAN": {"optical_permittivity": 4.12, "static_permittivity": 11.2, "mean_longitudinal_optical_phonon_meV": 79}, "masses_of_one_band_and_valley_in_HSE06": {"electron": {"density_of_states": 0.23, "harmonic_mean": 0.23}, "hole": {"density_of_states": 1.4, "harmonic_mean": 1.4}}}, "notes_on_the_results": {"notes_with_values_in_HSE06_unless_they_name_another_method": ["In HSE06 the carrier moves to other atoms on the way to the valence band, and the curves follow it. Its first orbital might give a lower barrier.", "In DD-r²SCAN the carrier changes its orbital on the defect between the minima. The curves keep to one orbital, so barriers beyond that change are less sure."]}, "run_times": ["HSE06 relaxation and search for lower electronic states in our DFT code, 3 runs (120 atoms): 17 to 20 s each on one H100.", "HSE06 in our DFT code: both charges' relaxations, the points of both curves, and the searches for lower electronic states (120 atoms): 136 s on one H100.", "HSE06 relaxation of the perfect supercell, and band edges in the primitive cell, in our DFT code (120 atoms): 16 s on one H200.", "HSE06 electron–phonon couplings with the band edges in our DFT code (120 atoms): 96 s on one H100.", "DD-r²SCAN in our DFT code: both charges' relaxations, the points of both curves, and the searches for lower electronic states (120 atoms): 185 s on one H100.", "DD-r²SCAN relaxation of the perfect supercell, and band edges in the primitive cell, in our DFT code (120 atoms): 12 s on one H200.", "HISS in our DFT code: both charges' relaxations, the points of both curves, and the searches for lower electronic states (120 atoms): 198 s on one H100.", "HISS relaxation of the perfect supercell, and band edges in the primitive cell, in our DFT code (120 atoms): 22 s on one H200.", "r²SCAN in our DFT code: both charges' relaxations, the points of both curves, and the searches for lower electronic states (120 atoms): 450 s on 32 vCPUs (AMD EPYC 9755).", "r²SCAN relaxation of the perfect supercell, and band edges in the primitive cell, in our DFT code (120 atoms): 14 s on 32 vCPUs (Intel Xeon)."]}